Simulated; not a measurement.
{"formula": "La8Ge3Se4S", "space_group": "R-3m", "property": "relaxed structure and formation energy", "method": {"name": "r²SCAN+rVV10", "program": "dft"}, "notes": ["A learned potential took the relaxation's first steps, and DFT finished it. No distortion of lower symmetry was looked for, except any that an order of spins or orbitals brings, so the crystal may be unstable against one.", "The hull is built from a list of measured and predicted phases of these elements, in the same method. Most of those were relaxed by a learned potential and then loosely by DFT, which in a few left the potential's cell as it was.", "The states at the Fermi level are averaged over about 0.1 eV.", "A label such as La1 counts that element's sites, in the structure's order.", "The formation energy is relative to double hcp La, diamond Ge, trigonal Se and orthorhombic S₈.", "Our list of phases has no other structure of this formula, so none was compared."], "structure": {"cell": {"a": 8.679, "c": 21.319}, "sites": [["La", "6c", 0, 0, 0.2473], ["La", "18h", 0.1658, 0.8342, 0.087], ["Ge", "9d", 0.5, 0, 0.5], ["Se", "3a", 0, 0, 0], ["Se", "9e", 0.5, 0, 0], ["S", "3b", 0, 0, 0.5]], "relaxed_in": "r²SCAN+rVV10", "before_relaxation": {"source": "a calculated one from the Alexandria database", "space_group": "R-3m", "cell": {"a": 8.705, "c": 21.358}, "sites": [["La", "6c", 0, 0, 0.2476], ["La", "18h", 0.1662, 0.8338, 0.0868], ["Ge", "9d", 0.5, 0, 0.5], ["Se", "3a", 0, 0, 0], ["Se", "9e", 0.5, 0, 0], ["S", "3b", 0, 0, 0.5]]}}, "values": {"formation_energy_eV_per_atom": -1.879, "energy_above_hull_meV_per_atom": 6, "cohesive_energy_eV_per_atom": 5.62, "band_gap_eV": 0.0, "states_at_fermi_level_per_eV_per_atom": 0.28, "unenhanced_sommerfeld_coefficient_mJ_per_K2_per_mol_of_atoms": 0.65, "density_g_per_cm3": 6.01, "volume_Å3_per_atom": 28.98, "magnetic_order": "none", "dimensions_of_bonding": 3, "is_polar": false, "nearest_neighbours_Å": {"La–Ge": 3.02, "La–S": 3.04, "La–Se": 3.11}, "neighbours": {"La1": "3 Ge at 3.04 Å and 3 Se at 3.11 Å", "La2": "2 Ge at 3.02 Å, 1 S at 3.04 Å and 3 Se (1 at 3.11 and 2 at 3.12 Å)", "Ge": "6 La (4 at 3.02 and 2 at 3.04 Å) [octahedron]", "Se1": "6 La at 3.11 Å [SeLa₆ octahedron]", "Se2": "6 La (2 at 3.11 and 4 at 3.12 Å) [SeLa₆ octahedron]", "S": "6 La at 3.04 Å [SLa₆ octahedron]"}, "lowest_mixture_of_other_formulas": [{"formula": "La3GeSe2", "space_group": "Immm", "share_of_atoms": 0.75, "formation_energy_eV_per_atom": -1.928, "structure_is_from": "OQMD"}, {"formula": "La2GeS", "space_group": "I4_1/amd", "share_of_atoms": 0.25, "formation_energy_eV_per_atom": -1.758, "structure_is_from": "Alexandria"}], "energy_above_that_mixture_meV_per_atom": 6}, "notes_on_the_results": {"notes": ["Through its 3 Se, La1 shares edges with 3 La, and corners with 9 La (La–Se–La 88 to 180°). Through its 3 Se and 1 S, La2 shares edges with 5 La, and corners with 10 La (La–S/Se–La 88 to 180°). That count leaves out Ge.", "The relaxed crystal is itself among the listed phases, one from Alexandria.", "No lower state came from starting with parallel spins."], "on_the_method": {"known_error": "On compounds with a large volume per atom in our tests, it missed measured formation enthalpies by 0.06 eV per atom and volumes by 1.7% on average. Its competing phases and elements may have used any of our builds. Put on one zero, their energies agreed within 0.13 meV per atom in nine of ten, but about one magnetic run in fifty ended in another state."}}, "run_times": {"relaxation_and_ground_state": ["The learned potential PET-MAD, first guess at the structure, which DFT may not use (16 atoms): 15 s on 4 vCPUs (AMD EPYC).", "r²SCAN+rVV10 single point, 2 runs (16 atoms): 22 s (4×4×4 k-mesh, light settings) and 27 s (3×3×3 k-mesh, spin-polarised) on 4 vCPUs (Intel Xeon).", "r²SCAN+rVV10 single point, 3 runs (16 atoms): from 10 s (4×4×4 k-mesh, spin-polarised, light settings) to 19 s (8×8×8 k-mesh) on 16 vCPUs, summing to 40 s.", "r²SCAN+rVV10 relaxation (16 atoms, 108 k-points, 5 steps): 11 s on 16 vCPUs (AMD EPYC).", "r²SCAN+rVV10 single point with band energies (16 atoms, 5×5×5 k-mesh, bands at 65 k-points): 63 s on 16 vCPUs (Intel Xeon).", "Together these used 35 vCPU-minutes."]}}